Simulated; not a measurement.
{"formula": "ErAuSn", "space_group": "F-43m", "property": "Bader charges", "method": {"name": "r²SCAN, with Bader's analysis of the density", "program": "our DFT code", "known_error": "In our tests on ten compounds of lanthanides with 4f in the core, our DFT code's charge on the lanthanide was 0.03 to 0.08 e higher than VASP's, and no other element's differed by more."}, "notes": ["A Bader charge is not an oxidation state: in a salt it's usually smaller, and in an alloy it also counts how the atoms share the space.", "Our own script averages the atoms' charges, and gives any maximum of the density on a bond between two like atoms of a non-metal or metalloid to those atoms.", "The values leave out spin–orbit coupling.", "The remaining notes are on the crystal's structure and ground state.", "Er is calculated as trivalent, with its 4f electrons held in the core, so their moment and levels are left out. Its PAW file is pslibrary's, regenerated with an added f projector that was set by agreement with VASP.", "In an intermetallic compound, boride, carbide or silicide of a transition metal, the gap in r²SCAN can be too wide as well as too narrow.", "With spin–orbit coupling a gap in r²SCAN is usually too narrow, so it needn't be nearer the real one than the gap without.", "The ground state's values with spin–orbit coupling are our DFT code's without it, plus the changes that VASP finds in r²SCAN, since our DFT code can't add it with our PAW files that hold 4f electrons in the core."], "structure": {"cell": {"a": 6.639}, "sites": [["Er", "4a", 0, 0, 0], ["Au", "4c", 0.25, 0.25, 0.25], ["Sn", "4b", 0.5, 0.5, 0.5]], "relaxed_in": "r²SCAN", "starting_structure": "a measured one from the Crystallography Open Database"}, "values": {"mean_charges_e": {"Er": 1.69, "Au": -1.55, "Sn": -0.14}, "mean_basin_volumes_Å3": {"Er": 16.7, "Au": 28.3, "Sn": 28.1}}, "ground_state": {"method": "r²SCAN", "program": "our DFT code", "energy_above_hull_meV_per_atom": 0, "magnetic_order_without_4f_moments": "none"}, "run_times": {"this_property": ["Our DFT code, r²SCAN single point with Bader charges (3 atoms, 8×8×8 k-mesh): 4 s on 4 vCPUs (AMD EPYC)."]}}